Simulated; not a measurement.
{"formula": "Sr5SiSb2", "space_group": "Pnma", "property": "refractive index and optical absorption", "method": {"name": "r²SCAN+rVV10 by independent particles, moved to HSE06's gap, without excitons, local fields, phonons or spin–orbit coupling", "program": "dft", "known_error": "In our tests on 54 crystals with direct gaps over 1.2 eV, it missed the refractive index measured below the gap by 3% on average, while Abbe numbers were about a quarter too high, and absorption near the edge was often only half the measured."}, "notes": ["If p, d or f levels of Sb form a band edge, spin–orbit coupling mixes them, which can brighten a weak or forbidden transition, though not one that parity forbids, and can shrink the spread between polarisations.", "The remaining notes are on the crystal's structure and ground state.", "Without spin–orbit coupling, a narrow gap in r²SCAN+rVV10 of a compound of Sb, Te, Hg or Tl can be too wide as well as too narrow."], "values": {"refractive_index_at_long_wavelengths": 3.2, "electronic_permittivity": 10.2, "refractive_index_at_589_nm": 3.9, "refractive_index_at_589_nm_by_polarisation": {"along a": 3.88, "along b": 3.66, "along c": 4.16}, "birefringence_at_long_wavelengths": 0.141, "birefringence_at_589_nm": 0.503, "abbe_number": null, "onset_of_direct_absorption_at_1_per_μm_eV": 1.12, "onset_above_band_gap_eV": 0.19, "onset_of_direct_absorption_at_10_per_μm_eV": 1.53, "direct_absorption_at_589_nm_per_μm": 28, "efficiency_of_an_ideal_solar_cell_0.5_μm_thick_by_direct_absorption_percent": 26.0}, "structure": {"cell": {"a": 13.569, "b": 9.879, "c": 8.465}, "sites": [["Sr", "4c", 0.0002, 0.25, 0.0518], ["Sr", "4c", 0.194, 0.25, 0.6567], ["Sr", "4c", 0.2849, 0.25, 0.1792], ["Sr", "8d", 0.0835, 0.525, 0.3306], ["Si", "4c", 0.0066, 0.25, 0.4463], ["Sb", "8d", 0.1695, 0.0047, 0.9523]], "relaxed_in": "r²SCAN+rVV10", "starting_structure": "a guess, made by putting other elements into another crystal's structure, and relaxing or resizing it with learned potentials"}, "ground_state": {"method": "r²SCAN+rVV10", "program": "dft", "energy_above_hull_meV_per_atom": 3, "magnetic_order": "none"}, "notes_on_the_results": {"notes": ["Every transition is moved up by 0.17 eV, which makes the least direct gap 0.93 eV, as in HSE06. That is also its band gap.", "The transition across r²SCAN+rVV10's least direct gap, at Γ, is forbidden or nearly so: its Kane energy 2|p|²/m is under 0.01 eV. The first transition at that point whose mean Kane energy is 1 eV or more lies 0.51 eV higher.", "Some polarisation reaches 1 per μm at 1.08 eV, and at 1.26 eV all of them do, a spread of 0.18 eV. By axis, it is first reached at 1.09 eV along a, 1.26 eV along b and 1.08 eV along c.", "Up to 8 eV, the mean ε₂, smoothed by 0.1 eV, has a peak of 13 at 2.7 eV.", "Light of 589 nm lies above the direct gap, so the index there is the real part of a complex one, which we haven't tested and which can change fast with the wavelength. The mean index doesn't rise from 656 nm to 486, where it is 3.74 and 3.52, so it has no Abbe number.", "Sunlight (AM1.5G) offers 51.9 mA/cm² above the band gap of 0.93 eV, of which a film 500 nm thick on a mirror, with no reflection at its front, absorbs 44.5. With only the radiative loss of a perfect absorber with that gap, a film's efficiency would be 26.0%.", "The onsets share the error of HSE06's gap. In our tests on 27 semiconductors to which it gave under 1 eV, HSE06 missed the measured gap by 0.2 eV on average."]}, "run_times": {"this_property": ["HSE06 single point with band energies (32 atoms, 4 k-points, bands at 6 k-points): 34 s on 32 vCPUs (AMD EPYC).", "r²SCAN+rVV10 single point with independent-particle optics (32 atoms, 36 k-points, 18-point k-mesh for the optics, 460 bands, k·p interpolation between the k-points): 97 s on 16 vCPUs (AMD EPYC).", "r²SCAN+rVV10 single point with independent-particle optics (32 atoms, 36 k-points, 1 k-point for the optics, 153 empty bands): 81 s on 16 vCPUs (AMD EPYC).", "Together these used 66 vCPU-minutes."]}}